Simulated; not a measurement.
{"material": "amorphous Hf₂Tb₂O₇ on monolayer MoS₂", "family": "amorphous insulators on monolayer channels", "design": {"channel": "MoS2", "host": "Hf", "guest": "Tb", "share": 0.5, "nitrogen": 0}, "what": "one periodic stack of amorphous Hf₂Tb₂O₇ and monolayer MoS₂, with two interfaces", "formula": "Hf20Mo12Tb20H8O74S24", "method": "A stack is periodic, with one perfect trigonal prismatic sheet of 12 formula units between the two faces of a film of the insulator. The film was melted and quenched alone by the learned potential PET-MAD, with every mass set to 25 u, and four hydrogens on each face, which extra anions balance (two H₂O in an oxide). Restraints kept it within 21 Å, the anions apart, and each hydrogen on an anion near its face. That potential, with D3's dispersion, laid the sheet on the film and set the stack's height. Then r²SCAN+rVV10 relaxed its atoms for up to about eight steps at Γ, and r²SCAN at one other k-point lined up the sheet and the film's middle by the potentials at their atoms. The insulator's edges are medians over 6 cells of the glass alone, which PET-MAD quenched and r²SCAN relaxed. They are from PBE0 with 1/ε∞ of exact exchange, in one snapshot of PET-MAD's zero-point and 300 K vibrations. The sheet is cut from the 2H crystal, as r²SCAN+rVV10 relaxes that. Its edges are the free sheet's in HSE06, each moved as spin–orbit coupling moves r²SCAN's. The code is our DFT code, but for the crystal, the spin–orbit shifts and the glass's ε∞, which are VASP's.", "check_against_measurements": {"summary": "This method failed its check, against 20 barriers for holes by photoemission on MoS₂ and WS₂ of one or more layers. A change of insulator was 1.31 eV off (root mean square), where 0.5 was allowed and predicting no change gives 1.28. The values were 1.0 eV off, and the worst, one each of TiO₂ and ZnO, 2.5 eV. Three changes of channel on silica were 0.95 eV off, against 0.57. Six conduction edges by internal photoemission were from 0.4 eV too low to 1.4 eV too high. These figures are from before hydrogen was tethered to the anions in the melt. The channel's gap, which the barrier for electrons subtracts, is unchecked, as are the density, the permittivity and the bonds.", "properties": {}}, "known_limit": "Where our DFT code holds a lanthanide's 4f shell in the core, it uses pslibrary's PAW files with an added f projector. That projector was set by agreement with VASP, so a repeat in VASP isn't wholly independent.", "caveats": ["The barriers rest on the dipoles of the film's faces, which the potential and the assumed amount of hydrogen set, and the standard errors leave that out. The potential feels no long-range field, and nothing keeps a film unpolarised. So a stack's barriers are for the film's middle, between faces whose own can differ by 2 eV. An insulator that is grown on a sheet may meet it quite differently, and its screening of the sheet's gap isn't included.", "A stack has a gap if r²SCAN gives it over 0.3 eV at its one k-point. The others are averaged in, and the mean is unsound if they are the majority.", "The learned potential treated Tb as Y. DFT has Tb with its 4f shell in the core, so the edges leave out any 4f levels.", "By our own rule, a cell is partly crystallised if its cations' strongest Bragg peak is over half a perfect crystal's. Glassy ones have 0.15 to 0.4 of it, and some lie between.", "The hybrid's gaps of these glasses can miss those of real films by about 2 eV either way. Silica's is 9.9 eV against a measured 8.9 (Afanas'ev and Stesmans, 2000).", "The quick quench leaves defects in some films, such as molecules of water, or silicon with under four anions."], "against_photoemission": "This very pair wasn't compared. In the check's Hf₀.₆₄Al₀.₃₆O₁.₈₂ on multilayer MoS₂, the barrier for holes is 0.34 eV below one group's measured value. In the check's HfO₂ on multilayer MoS₂, the barrier for holes is 0.19 eV above the median of 2 series of measurements (whose values span 0.2 eV). This design may miss by another amount.", "this_stack": {"electron_barrier_ev": 2.855, "hole_barrier_ev": 1.071, "r2scan_gap_at_one_k_point_ev": 2.055}, "mean_of_all_stacks": {"electron_barrier_ev": 3.179, "hole_barrier_ev": 0.745, "percent_with_a_gap": 100.0}, "partly_crystallised": false, "strongest_bragg_peak_of_the_cations": 0.282, "closest_pair_across_without_hydrogen": {"atoms": "S–O", "angstrom": 2.92}, "hydrogens_on_no_anion": 0, "oxygens_with_two_or_more_hydrogens": 0, "quench_ps": 14.1, "structure_from_learned_potential": {"lattice_angstrom": [[11.0, 0.0, 0.0], [-5.5, 9.526, 0.0], [0.0, 0.0, 24.729]], "sites_fractional": [["Mo", 0.1391, 0.6752, 0.0557], ["S", 0.8056, 0.3413, 0.9943], ["S", 0.8051, 0.3401, 0.1172], ["Mo", 0.3041, 0.0079, 0.0543], ["S", 0.9727, 0.674, 0.9923], ["S", 0.9725, 0.6786, 0.1177], ["Mo", 0.139, 0.1739, 0.0552], ["S", 0.8055, 0.8413, 0.9916], ["S", 0.8066, 0.8422, 0.1176], ["Mo", 0.3077, 0.5081, 0.056], ["S", 0.9733, 0.1754, 0.9923], ["S", 0.9721, 0.1725, 0.1181], ["Mo", 0.4733, 0.8411, 0.0552], ["S", 0.1411, 0.5084, 0.9934], ["S", 0.1403, 0.5086, 0.118], ["Mo", 0.4719, 0.342, 0.0545], ["S", 0.1383, 0.0081, 0.9917], ["S", 0.1384, 0.0073, 0.1176], ["Mo", 0.6399, 0.6751, 0.055], ["S", 0.3055, 0.3417, 0.9924], ["S", 0.3066, 0.3404, 0.1187], ["Mo", 0.8066, 0.0079, 0.0546], ["S", 0.4729, 0.6744, 0.9924], ["S", 0.4751, 0.676, 0.1182], ["Mo", 0.6366, 0.1723, 0.0553], ["S", 0.3056, 0.8402, 0.9923], ["S", 0.3066, 0.8432, 0.1179], ["Mo", 0.8059, 0.5102, 0.0559], ["S", 0.4721, 0.175, 0.9915], ["S", 0.4691, 0.1754, 0.1166], ["Mo", 0.9724, 0.8422, 0.0543], ["S", 0.6403, 0.5088, 0.9923], ["S", 0.638, 0.5082, 0.1183], ["Mo", 0.9744, 0.3403, 0.0558], ["S", 0.6394, 0.0078, 0.9921], ["S", 0.6403, 0.0076, 0.1178], ["O", 0.776, 0.1776, 0.3121], ["Hf", 0.1013, 0.0926, 0.797], ["Tb", 0.9376, 0.8327, 0.4802], ["O", 0.5076, 0.3923, 0.5193], ["O", 0.4072, 0.0962, 0.4654], ["O", 0.0268, 0.076, 0.4921], ["O", 0.8144, 0.8347, 0.5444], ["O", 0.0517, 0.0181, 0.7119], ["O", 0.4778, 0.9198, 0.2671], ["O", 0.8657, 0.3956, 0.4443], ["O", 0.3177, 0.6581, 0.2251], ["Hf", 0.6001, 0.01, 0.3357], ["O", 0.9773, 0.4211, 0.8858], ["Hf", 0.255, 0.3487, 0.3641], ["O", 0.2062, 0.6517, 0.4335], ["O", 0.1269, 0.7039, 0.7278], ["O", 0.6079, 0.1573, 0.6597], ["Hf", 0.0752, 0.9826, 0.3218], ["Tb", 0.0701, 0.4658, 0.4771], ["O", 0.956, 0.464, 0.3096], ["O", 0.4635, 0.5454, 0.3777], ["O", 0.5979, 0.2996, 0.7786], ["O", 0.4507, 0.3703, 0.6688], ["Hf", 0.3146, 0.8804, 0.7326], ["O", 0.4899, 0.5928, 0.7445], ["Tb", 0.7421, 0.7266, 0.3635], ["O", 0.1475, 0.9128, 0.5059], ["O", 0.2981, 0.9925, 0.6761], ["Tb", 0.4794, 0.2566, 0.2544], ["O", 0.5511, 0.6595, 0.6092], ["O", 0.7591, 0.7053, 0.6957], ["O", 0.7795, 0.4055, 0.6971], ["Tb", 0.6423, 0.4849, 0.7301], ["O", 0.8645, 0.3068, 0.7786], ["O", 0.9166, 0.2678, 0.6615], ["O", 0.9562, 0.2982, 0.5506], ["O", 0.9239, 0.8965, 0.8001], ["O", 0.4373, 0.8516, 0.677], ["O", 0.3035, 0.2554, 0.7642], ["Hf", 0.2967, 0.4353, 0.7444], ["O", 0.3878, 0.8754, 0.367], ["Tb", 0.7798, 0.3602, 0.3671], ["O", 0.6011, 0.3709, 0.4145], ["O", 0.013, 0.5195, 0.6269], ["Tb", 0.2591, 0.8664, 0.4452], ["O", 0.2952, 0.8292, 0.5795], ["O", 0.1296, 0.7279, 0.2867], ["O", 0.9675, 0.5333, 0.213], ["O", 0.211, 0.9636, 0.7801], ["Hf", 0.0896, 0.6935, 0.5824], ["O", 0.9073, 0.8059, 0.2903], ["O", 0.8382, 0.6045, 0.7824], ["O", 0.6145, 0.1322, 0.4038], ["Hf", 0.1278, 0.544, 0.2557], ["Hf", 0.013, 0.323, 0.8282], ["O", 0.052, 0.2264, 0.754], ["O", 0.0293, 0.1664, 0.8562], ["O", 0.8167, 0.5794, 0.3523], ["Hf", 0.7932, 0.7353, 0.614], ["O", 0.1999, 0.5626, 0.5547], ["O", 0.4918, 0.0253, 0.7737], ["Hf", 0.4388, 0.1896, 0.3913], ["O", 0.7053, 0.4232, 0.2621], ["Tb", 0.6036, 0.803, 0.6966], ["Hf", 0.4429, 0.0125, 0.616], ["O", 0.592, 0.1607, 0.2157], ["Tb", 0.7447, 0.4559, 0.4956], ["O", 0.2394, 0.1237, 0.8666], ["Tb", 0.2483, 0.1593, 0.6584], ["O", 0.9899, 0.7727, 0.6273], ["Tb", 0.8164, 0.3026, 0.236], ["O", 0.6399, 0.8629, 0.3645], ["O", 0.7928, 0.9268, 0.6401], ["O", 0.2056, 0.4559, 0.6794], ["O", 0.7105, 0.5242, 0.5936], ["O", 0.9338, 0.9106, 0.3942], ["O", 0.2189, 0.9765, 0.371], ["O", 0.0561, 0.1596, 0.6206], ["O", 0.7335, 0.0274, 0.7297], ["Hf", 0.4891, 0.4555, 0.5952], ["O", 0.2507, 0.5061, 0.3168], ["Hf", 0.5083, 0.491, 0.4508], ["O", 0.2812, 0.3547, 0.5777], ["Tb", 0.2636, 0.1531, 0.513], ["Hf", 0.9208, 0.0976, 0.6907], ["Tb", 0.4042, 0.1474, 0.8116], ["O", 0.4442, 0.6129, 0.4837], ["O", 0.487, 0.1293, 0.3188], ["Hf", 0.3059, 0.9105, 0.2993], ["O", 0.4549, 0.87, 0.4746], ["Tb", 0.9415, 0.115, 0.4187], ["O", 0.6692, 0.2535, 0.5351], ["Hf", 0.1145, 0.3806, 0.6041], ["Hf", 0.6014, 0.0801, 0.4875], ["O", 0.3275, 0.2844, 0.4309], ["Tb", 0.8662, 0.0578, 0.5562], ["Tb", 0.9813, 0.7925, 0.7315], ["O", 0.7191, 0.6389, 0.45], ["O", 0.7727, 0.0663, 0.4759], ["O", 0.2279, 0.027, 0.2653], ["O", 0.3613, 0.1328, 0.588], ["Tb", 0.4185, 0.7124, 0.4075], ["Tb", 0.0099, 0.4743, 0.716], ["O", 0.0424, 0.3326, 0.2337], ["O", 0.3792, 0.2874, 0.327], ["O", 0.0822, 0.1638, 0.336], ["Hf", 0.9, 0.611, 0.2795], ["O", 0.1092, 0.3351, 0.4189], ["Tb", 0.4306, 0.7404, 0.5501], ["O", 0.9652, 0.624, 0.5176], ["O", 0.5815, 0.983, 0.5664], ["O", 0.1833, 0.483, 0.7934], ["Hf", 0.6798, 0.192, 0.7376], ["Tb", 0.7845, 0.336, 0.6138], ["H", 0.0528, 0.2702, 0.2583], ["H", 0.3946, 0.7535, 0.2309], ["H", 0.3378, 0.5565, 0.2967], ["H", 0.5504, 0.061, 0.2261], ["H", 0.2088, 0.1603, 0.8955], ["H", 0.9175, 0.4215, 0.9138], ["H", 0.8534, 0.551, 0.8096], ["H", 0.876, 0.848, 0.8324]]}, "structure_after_r2scan": {"lattice_angstrom": [[11.0, 0.0, 0.0], [-5.5, 9.526, 0.0], [0.0, 0.0, 24.729]], "sites_fractional": [["Mo", 0.1199, 0.6896, 0.0538], ["S", 0.7862, 0.3562, 0.9908], ["S", 0.7855, 0.3542, 0.116], ["Mo", 0.2853, 0.0225, 0.053], ["S", 0.9531, 0.6883, 0.9901], ["S", 0.9529, 0.6911, 0.1165], ["Mo", 0.1191, 0.1891, 0.0528], ["S", 0.7871, 0.856, 0.9886], ["S", 0.7857, 0.8564, 0.1153], ["Mo", 0.2877, 0.5233, 0.0528], ["S", 0.9539, 0.191, 0.9893], ["S", 0.9508, 0.1866, 0.1156], ["Mo", 0.4527, 0.8555, 0.0523], ["S", 0.1209, 0.5242, 0.9906], ["S", 0.1222, 0.5229, 0.1159], ["Mo", 0.4527, 0.3562, 0.0523], ["S", 0.1189, 0.0225, 0.9899], ["S", 0.1185, 0.0224, 0.1161], ["Mo", 0.6201, 0.6897, 0.0518], ["S", 0.2857, 0.3558, 0.9893], ["S", 0.2867, 0.3559, 0.1161], ["Mo", 0.7861, 0.0224, 0.0515], ["S", 0.4529, 0.6892, 0.9889], ["S", 0.4554, 0.6903, 0.1152], ["Mo", 0.6185, 0.1882, 0.053], ["S", 0.2848, 0.8555, 0.9899], ["S", 0.2875, 0.8568, 0.1165], ["Mo", 0.7866, 0.5231, 0.0537], ["S", 0.4523, 0.1886, 0.9895], ["S", 0.4516, 0.1905, 0.1158], ["Mo", 0.9526, 0.856, 0.0526], ["S", 0.6209, 0.5223, 0.9895], ["S", 0.6186, 0.5233, 0.1159], ["Mo", 0.9541, 0.3562, 0.0531], ["S", 0.6186, 0.0229, 0.9889], ["S", 0.6199, 0.0209, 0.1149], ["O", 0.781, 0.1753, 0.3119], ["Hf", 0.1094, 0.0826, 0.798], ["Tb", 0.9419, 0.8337, 0.4805], ["O", 0.5134, 0.3892, 0.5198], ["O", 0.413, 0.0935, 0.4664], ["O", 0.0275, 0.073, 0.4925], ["O", 0.8178, 0.8288, 0.546], ["O", 0.0593, 0.0125, 0.7128], ["O", 0.4831, 0.9186, 0.2676], ["O", 0.8708, 0.3866, 0.4456], ["O", 0.3208, 0.6633, 0.2228], ["Hf", 0.605, 0.0078, 0.3364], ["O", 0.9691, 0.3896, 0.8916], ["Hf", 0.2595, 0.346, 0.3647], ["O", 0.2101, 0.647, 0.4333], ["O", 0.138, 0.6985, 0.7297], ["O", 0.6145, 0.1538, 0.6606], ["Hf", 0.0796, 0.9805, 0.3229], ["Tb", 0.0768, 0.4623, 0.4791], ["O", 0.9631, 0.4607, 0.3085], ["O", 0.4682, 0.5423, 0.378], ["O", 0.6049, 0.2919, 0.7801], ["O", 0.4579, 0.3659, 0.6704], ["Hf", 0.3241, 0.8761, 0.7318], ["O", 0.4947, 0.5853, 0.7469], ["Tb", 0.7448, 0.7219, 0.3638], ["O", 0.1517, 0.9134, 0.5076], ["O", 0.3046, 0.987, 0.6756], ["Tb", 0.4821, 0.255, 0.2557], ["O", 0.5581, 0.6524, 0.6111], ["O", 0.7655, 0.6985, 0.6967], ["O", 0.7874, 0.3999, 0.6993], ["Tb", 0.6473, 0.4778, 0.7318], ["O", 0.8704, 0.2991, 0.7813], ["O", 0.9208, 0.2606, 0.6641], ["O", 0.9603, 0.2963, 0.5537], ["O", 0.9318, 0.8873, 0.8007], ["O", 0.4444, 0.8466, 0.6751], ["O", 0.312, 0.2489, 0.7668], ["Hf", 0.3027, 0.4267, 0.7473], ["O", 0.3941, 0.8757, 0.3679], ["Tb", 0.7862, 0.3572, 0.3675], ["O", 0.6078, 0.3691, 0.415], ["O", 0.0224, 0.5149, 0.6297], ["Tb", 0.2624, 0.8623, 0.447], ["O", 0.3025, 0.8299, 0.5778], ["O", 0.135, 0.7251, 0.2874], ["O", 0.9703, 0.534, 0.2125], ["O", 0.2204, 0.9586, 0.7793], ["Hf", 0.0991, 0.6872, 0.5838], ["O", 0.9121, 0.8033, 0.2908], ["O", 0.8472, 0.5993, 0.7837], ["O", 0.6194, 0.1298, 0.4041], ["Hf", 0.1329, 0.5437, 0.2545], ["Hf", 0.0178, 0.309, 0.8298], ["O", 0.0573, 0.2174, 0.7564], ["O", 0.0385, 0.1557, 0.8584], ["O", 0.8309, 0.5801, 0.3543], ["Hf", 0.7999, 0.729, 0.6154], ["O", 0.2072, 0.5607, 0.5576], ["O", 0.4995, 0.0174, 0.7736], ["Hf", 0.4449, 0.1871, 0.3924], ["O", 0.7101, 0.4219, 0.264], ["Tb", 0.6105, 0.7969, 0.6982], ["Hf", 0.4511, 0.0109, 0.6159], ["O", 0.5937, 0.1586, 0.2139], ["Tb", 0.751, 0.4532, 0.4962], ["O", 0.2426, 0.1093, 0.8686], ["Tb", 0.2555, 0.1562, 0.6596], ["O", 0.9962, 0.7652, 0.6287], ["Tb", 0.8203, 0.3019, 0.2364], ["O", 0.6462, 0.8626, 0.3655], ["O", 0.8, 0.9199, 0.642], ["O", 0.2099, 0.4445, 0.6823], ["O", 0.7176, 0.5175, 0.5945], ["O", 0.9378, 0.9094, 0.3939], ["O", 0.2239, 0.9742, 0.3716], ["O", 0.0608, 0.1549, 0.6216], ["O", 0.7404, 0.0214, 0.7311], ["Hf", 0.4964, 0.4494, 0.5964], ["O", 0.254, 0.4994, 0.3142], ["Hf", 0.5124, 0.4871, 0.4516], ["O", 0.2879, 0.3508, 0.5793], ["Tb", 0.2682, 0.1522, 0.5142], ["Hf", 0.9274, 0.0915, 0.6921], ["Tb", 0.4125, 0.1376, 0.8146], ["O", 0.4469, 0.6073, 0.4847], ["O", 0.4933, 0.1279, 0.3194], ["Hf", 0.3108, 0.9087, 0.3], ["O", 0.4597, 0.8665, 0.476], ["Tb", 0.9432, 0.1135, 0.4185], ["O", 0.6721, 0.2485, 0.5358], ["Hf", 0.1206, 0.3759, 0.6063], ["Hf", 0.6055, 0.0768, 0.488], ["O", 0.3334, 0.2817, 0.4314], ["Tb", 0.8661, 0.053, 0.558], ["Tb", 0.9905, 0.7858, 0.7307], ["O", 0.7227, 0.6367, 0.4503], ["O", 0.7757, 0.0627, 0.4766], ["O", 0.233, 0.0254, 0.2661], ["O", 0.3707, 0.1334, 0.5889], ["Tb", 0.4247, 0.7114, 0.4088], ["Tb", 0.0182, 0.4678, 0.7189], ["O", 0.0474, 0.334, 0.2291], ["O", 0.3837, 0.2839, 0.3283], ["O", 0.0884, 0.162, 0.3359], ["Hf", 0.9075, 0.6107, 0.2808], ["O", 0.1173, 0.333, 0.42], ["Tb", 0.4396, 0.737, 0.5524], ["O", 0.9757, 0.6171, 0.5192], ["O", 0.5922, 0.9809, 0.5672], ["O", 0.1882, 0.4726, 0.7966], ["Hf", 0.6879, 0.1868, 0.7383], ["Tb", 0.7927, 0.3335, 0.6146], ["H", 0.0633, 0.2707, 0.2511], ["H", 0.4005, 0.7562, 0.2307], ["H", 0.3458, 0.555, 0.2979], ["H", 0.555, 0.0599, 0.2252], ["H", 0.2027, 0.145, 0.8944], ["H", 0.9205, 0.4396, 0.8987], ["H", 0.8599, 0.5401, 0.8089], ["H", 0.8838, 0.8351, 0.8325]]}, "definitions": "The barrier for holes is the channel's valence edge less the insulator's, and that for electrons is the insulator's conduction edge less the channel's. By our own rule, the glass's valence edge passes over one filled level for every 20 anions, which in oxides usually puts it 0.2 to 0.7 eV under the highest, and with nitrogen can put it further. Its conduction edge passes over up to as many empty levels that are spread over fewer than ten atoms.", "run_times": ["r²SCAN and HSE06 on the channel in our DFT code, 2 runs (3 to 12 atoms): 8 to 30 s each on 16 vCPUs (AMD EPYC, Intel Xeon).", "melt, quench and vibrations of the glass with PET-MAD, 6 runs (99 atoms): 1,661 to 1,949 s each on 4 vCPUs (AMD EPYC).", "r²SCAN relaxation of the glass in our DFT code, 6 runs (99 atoms): 117 to 983 s each on 16 vCPUs (AMD EPYC, Intel Xeon).", "levels of the glass in our DFT code, once with HSE06 and twice with dielectric-dependent PBE0, 6 runs (99 atoms): 325 to 671 s each on 16 vCPUs (AMD EPYC, Intel Xeon).", "melt and quench of the film with PET-MAD, 16 runs (122 atoms): 697 to 2,411 s each on 4 vCPUs (AMD EPYC, Intel Xeon).", "relaxation of the sheet on the film with PET-MAD and D3, 16 runs (158 atoms): 283 to 1,664 s each on 4 vCPUs (AMD EPYC, Intel Xeon).", "r²SCAN+rVV10 relaxation of the stack in our DFT code, 16 runs (158 atoms): 76 to 209 s each on 16 vCPUs (AMD EPYC)."]}